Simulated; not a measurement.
{"formula": "Ba3CdTa2O9", "space_group": "P-3m1", "property": "point defect", "of": {"defect": "K on Ba's site", "site": ["Ba", "2d", "1/3", "2/3", 0.3369]}, "method": {"name": "HSE06 supercell at one k-point, with the atoms held where r²SCAN left them after a search in PBEsol, and corrected for its size", "program": "VASP 6.6.1, with our DFT code for the band gap and the permittivities, and pydefect 0.10.1 for the correction", "known_error": "Only two deep acceptors' levels were checked, which were 0.06 and 0.13 eV deeper than measured; it binds localised holes less deeply than our study in r²SCAN, by up to 2 eV in the widest gaps."}, "notes": ["This K has no valence electron left to give once the defect's charge is −1, so at +1 the further holes are on the host's atoms. Only the nearest neighbours are listed, so longer bonds may be left out.", "In such a compound of Ta, HSE06's gap may be too wide as well as too narrow, and the levels' depths err with it.", "The remaining notes are on the crystal's structure and ground state.", "In a wide-gap oxide of Ti, V, Nb, Ta, Mo or W, the gap in r²SCAN is typically 0 to 15% below the measured edge of absorption, by our tests.", "With spin–orbit coupling a gap in r²SCAN is usually too narrow, so it needn't be nearer the real one than the gap without."], "caution": "Some of these results are doubtful; see the notes after them.", "values": {"host_band_gap_eV": 5.09, "stable_charges": null, "transition_levels": [{"charges": "+1/-1", "above_valence_band_eV": null, "below_conduction_band_eV": null}]}, "structure": {"cell": {"a": 5.885, "c": 7.273}, "sites": [["Ba", "1a", 0, 0, 0], ["Ba", "2d", "1/3", "2/3", 0.3369], ["Cd", "1b", 0, 0, 0.5], ["Ta", "2d", "1/3", "2/3", 0.832], ["O", "3e", 0.5, 0, 0], ["O", "6i", 0.1767, 0.8233, 0.6864]], "relaxed_in": "r²SCAN", "starting_structure": "a calculated one from the Materials Project"}, "ground_state": {"method": "r²SCAN", "program": "our DFT code", "energy_above_hull_meV_per_atom": 0, "magnetic_order": "none"}, "notes_on_the_results": {"notes": ["Charges from +1 to −1 were calculated, in a supercell of 90 atoms whose images lie 10.2 Å apart. There, at one mean-value k-point, away from Γ, VASP relaxed ten defect structures with PBEsol, and then, with r²SCAN, the best at each charge that the defect held. A relaxation stops, often at its first step in the second functional, once it is predicted to gain under 4 meV more in the first or 8 meV in the second, and that gain is counted. One that runs out of steps may have up to 50 meV left. The size correction (after Kumagai and Oba) uses a static permittivity of 32 to 52 by axis. Of two sites it is on the one that is lowest at a charge of −1, by 0.21 eV in PBEsol. Its other charges were started only there, and on another site its levels may differ.", "VASP then ran HSE06 on three of the defect's structures and on the perfect cell, with the atoms held. Those are the states that were stable in r²SCAN or might become so, and the hybrid hasn't tested any other charge. The valence-band top is the perfect cell's highest level, moved by r²SCAN's step from its k-point to the true top, and the gap of 5.1 eV is HSE06's by our DFT code. These values leave out spin–orbit coupling, which narrows the ground state's gap by 0.14 eV.", "The study in r²SCAN has these doubts. A hole traps itself beside it by 0.86 eV, and in the perfect crystal by 0.72 eV, so the defect hardly binds it, and the energy and levels at a charge of 0 aren't counted. The hybrid ran only on its structures, so a level beside a charge of 0 isn't settled here either.", "As the Fermi level rises through the gap, the defect's charge seems to go from +1 to −1. (+1/−1) isn't settled, and came out 0.83 eV above the valence-band top and 4.27 eV below the conduction-band bottom. It takes more than one electron at once (negative U), and there the charge 0 lies 0.17 eV higher.", "Counting from the valence-band top, the study from r²SCAN's energies, in the same gap, has (+1/0) at 0.66 eV; (0/−1) at 0.86 eV. That study's energy at a charge of 0 isn't plain r²SCAN's, whose self-interaction tends to spread a carrier. The trapped hole's energy is taken from its orbital, as calculated in the same structure without that carrier. Not all of that study's levels are settled.", "At a charge of −1, it has 12 O at 3.00 to 3.08 Å, 3 Cd at 3.56 Å and 5 Ta at 3.60 to 3.65 Å, where Ba had 12 O at 2.95 to 3.00 Å, 3 Cd at 3.60 Å and 5 Ta at 3.60 to 3.67 Å. At a charge of +1, it has 11 O at 2.66 to 3.15 Å, where Ba had 12 O at 2.95 to 3.00 Å (of which 1 O is now 3.25 Å away), and 2 O atoms have moved 0.7 Å towards the defect's site, and two O have formed a bond of 1.54 Å.", "At a charge of +1, HSE06 leaves a force of 0.7 eV/Å, net of any in the perfect cell, on an atom, so that state might gain up to some tenths of an eV by relaxing. With self-interaction taken out, the study in r²SCAN traps a hole 0.86 eV from the valence-band top, at a charge of 0. Methods can differ by half an eV or more on such a carrier, even on one structure."]}, "run_times": {"this_property": ["Our DFT code, r²SCAN single point (15 atoms, 4×4×4 k-mesh): 4 s on 4 vCPUs (AMD EPYC 9R45).", "Our DFT code, HSE06 single point with band energies (15 atoms, 36 k-points, bands at 3 k-points): 76 s on 16 vCPUs (Intel Xeon).", "Our DFT code, r²SCAN single point with band energies (15 atoms, 100 k-points, bands at 4 k-points): 16 s on 4 vCPUs (Intel Xeon).", "Our DFT code, r²SCAN DFPT Γ-point phonons, permittivity and Born charges with their ground state (15 atoms, 4×4×4 k-mesh, further k-points of its own for the field's response): 34 s on 16 vCPUs (AMD EPYC).", "pydefect, finite-size charge corrections, 19 runs: 1 to 4 s each on 4 vCPUs, summing to 46 s.", "Its runs, timed or not, include those on the perfect crystal, and the semilocal search for the defect's structures."]}}